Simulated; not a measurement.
{"formula": "Bi2O2(SO4)", "space_group": "C2/c", "property": "point defect", "of": {"defect": "Pb on Bi's site"}, "method": {"name": "DD-RSH-CAM supercell at one k-point, with the atoms held where r²SCAN left them after a search in PBEsol, and corrected for its size", "program": "VASP 6.6.1, with our DFT code for the band gap and the permittivities, and pydefect 0.10.1 for the correction", "known_error": "Four deep acceptors' levels were 0.4 to 1.2 eV deeper than measured."}, "notes": ["Charges from +1 to −1 were calculated, in a supercell of 90 atoms whose images lie 9.5 Å apart. There, at one mean-value k-point, away from Γ, VASP relaxed seven defect structures with PBEsol, and then, with r²SCAN, the best at each charge that the defect held. A relaxation stops, often at its first step in the second functional, once it is predicted to gain under 4 meV more in the first or 8 meV in the second, and that gain is counted. One that runs out of steps may have up to 50 meV left. The size correction (after Kumagai and Oba) uses a static permittivity of 23 to 59 by axis.", "VASP then ran DD-RSH-CAM on four of the defect's structures and on the perfect cell, with the atoms held. Those are the states that were stable in r²SCAN or might become so, and the hybrid hasn't tested any other charge. The valence-band top is the perfect cell's highest level, moved by r²SCAN's step from its k-point to the true top, and the gap of 4.8 eV is DD-RSH-CAM's by our DFT code. These values leave out spin–orbit coupling, which narrows the ground state's gap by 0.65 eV. DD-RSH-CAM's share of exact exchange falls from 100% at short range to 21% at long range, which is the inverse of the crystal's electronic permittivity, and is half way between at 0.4 Å.", "Spin–orbit coupling is left out, and could move a level in the 6p shell of Pb by half an eV or more, though hardly one in its 6s shell.", "Only the nearest neighbours are listed, so longer bonds may be left out.", "In our tests on nine oxides of Zn, Cd or main-group metals, DD-RSH-CAM's gap was always wider than the measured one, by 0.7 eV on average. So this gap may be too wide, and levels may lie nearer one edge or both than is given.", "The remaining notes are on the crystal's structure and ground state.", "With spin–orbit coupling a gap in r²SCAN is usually too narrow, so it needn't be nearer the real one than the gap without."], "structure": {"cell": {"a": 14.227, "b": 4.229, "c": 8.191, "beta": 106.66}, "sites": [["Bi", "8f", 0.1678, -0.0115, 0.0833], ["S", "4e", 0, 0.4499, 0.25], ["O", "8f", 0.0084, 0.246, 0.4006], ["O", "8f", 0.09, 0.3561, 0.7826], ["O", "8f", 0.248, 0.4735, 0.622]], "relaxed_in": "r²SCAN", "starting_structure": "a calculated one from the Open Quantum Materials Database"}, "values": {"host_band_gap_eV": 4.8, "stable_charges": [1, -1], "transition_levels": [{"charges": "+1/-1", "above_valence_band_eV": 1.36, "below_conduction_band_eV": 3.45}]}, "ground_state": {"method": "r²SCAN", "program": "our DFT code", "energy_above_hull_meV_per_atom": 0, "magnetic_order": "none"}, "notes_on_the_results": {"notes": ["As the Fermi level rises through the gap, the defect's charge goes from +1 to −1. (+1/−1) lies 1.36 eV above the valence-band top and 3.45 eV below the conduction-band bottom. It takes more than one electron at once (negative U), and there the charge 0 lies 0.37 eV higher.", "Counting from the valence-band top, the study from r²SCAN's energies, in HSE06's gap of 4.0 eV, has (+1/−1) at 0.96 eV. That puts (+1/−1) 3.08 eV below HSE06's conduction-band bottom.", "At a charge of −1, it has 8 O at 2.45 to 2.86 Å, where Bi had 8 O at 2.24 to 2.85 Å. At a charge of +1, it has 7 O at 2.21 to 2.73 Å, where Bi had 6 O at 2.24 to 2.65 Å.", "The remaining notes are on the crystal's structure and ground state.", "Without spin–orbit coupling, a wide gap in r²SCAN of an oxide of Bi is typically within about 10% of the measured edge of absorption."]}, "run_times": {"this_property": ["Our DFT code, r²SCAN DFPT permittivity and Born charges with their ground state (18 atoms, 36 k-points, further k-points of its own for the field's response): 16 s on 16 vCPUs (AMD EPYC).", "Our DFT code, RPA@r²SCAN dielectric matrix at one q-point with its ground state (18 atoms, 3 k-points, 985 empty bands, 150 eV screening cutoff): 20 s on 16 vCPUs (AMD EPYC).", "Our DFT code, DD-RSH-CAM single point (18 atoms, 25 k-points): 46 s on 16 vCPUs (AMD EPYC).", "Our DFT code, DD-RSH-CAM's screened stand-in single point with band energies (18 atoms, 25 k-points, bands at 5 k-points): 92 s on 16 vCPUs (AMD EPYC).", "Our DFT code, r²SCAN single point (18 atoms, 36 k-points): 14 s on 4 vCPUs (Intel Xeon Platinum 8259CL).", "Our DFT code, HSE06 single point with band energies (18 atoms, 25 k-points, bands at 5 k-points): 57 s on 16 vCPUs (AMD EPYC).", "Our DFT code, r²SCAN single point with band energies (18 atoms, 80 k-points, bands at 4 k-points): 14 s on 4 vCPUs (AMD EPYC).", "Our DFT code, r²SCAN DFPT Γ-point phonons, permittivity and Born charges with their ground state (18 atoms, 36 k-points, further k-points of its own for the field's response): 30 s on 16 vCPUs (AMD EPYC).", "Our DFT code, r²SCAN DFPT Γ-point phonons with their ground state (18 atoms, 144 k-points): 60 s on 16 vCPUs (AMD EPYC).", "pydefect, finite-size charge corrections, 15 runs: 2 to 8 s each on 4 vCPUs (AMD EPYC), summing to 60 s.", "Its runs, timed or not, include those on the perfect crystal, and the semilocal search for the defect's structures."]}}